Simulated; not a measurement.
{"reaction": "W(CO)5(OH2) → W(CO)4(OH2) + CO", "what": "Loss of CO from aquapentacarbonyltungsten as a neutral molecule, in the gas", "ligands": {"CO": "carbonyl", "OH2": "aqua"}, "about": "Each species is calculated as one uncharged molecule in vacuum, in its lowest form found, whatever its form in a real solid, liquid or vapour. Molecules are chosen to fill series, and some have never been made.", "series": ["Loss of CO from M(CO)5(OH2) as a neutral molecule, in the gas", "Loss of CO from W(CO)5Z (Z neutral) as a neutral molecule, in the gas"], "method": {"program": "The DFT code, in Gaussian basis sets, with all electrons and scalar relativity (X2C).", "structures": "Shapes, conformers and spins were searched with the learned potential OrbMol-v2. The lowest few of each spin were then relaxed in PBE0-D3(BJ), which also gave the harmonic vibrations. That used x2c-TZVPPall on C and H, and the energies' basis on other atoms.", "energies": "Single points on those structures, each with a search for lower electronic states, in x2c-TZVPPall (quadruple zeta from K on) with added diffuse functions, and with no counterpoise correction. Open shells are unrestricted, and so is a singlet where that lowers it. Each species has the spin that is lowest in ωB97M-V, which is the main method. ωB97M(2) is a double hybrid. Its second-order term can fail badly for a partly filled d shell, above all in the first row.", "CCSD(T)": "On restricted Hartree–Fock orbitals, in x2c-TZVPPall, plus MP2's change on going to x2c-QZVPPall with added diffuse functions. Hf to Hg instead have cc-pwCVTZ-PP and cc-pwCVQZ-PP, with core potentials. The valence is correlated, with any shells just under it, and the rest is frozen. It isn't extrapolated to a complete basis.", "thermal_terms": "An ideal gas at 1 bar, of rigid rotors with PBE0-D3(BJ)'s unscaled harmonic vibrations. The entropy of modes under about 100 cm⁻¹ is damped by Grimme's formula. Only one conformer counts, so entropies and free energies of floppy molecules are rough. All the methods share these terms, and the spin–orbit shift.", "charges_and_bond_orders": "Intrinsic charges and spin populations come from the DFT code's own form of intrinsic atomic orbitals, and bond orders are Wiberg–Mayer indices in similar orbitals.", "spin_orbit_coupling": "Its shift is that of self-consistent two-component PBE0, in a triple-zeta basis with spin–orbit core potentials on heavy atoms. A light degenerate radical has its first-order lowering instead, and a free F, Cl or Br atom has its hydride's shift plus that lowering (an atom's from the DFT code's built-in PBE atom)."}, "check_against_measurements": "On 25 measured binding enthalpies of neutral ligands (mostly CO on transition metals, and amines and ethers on group 13), ωB97M-V is off by a mean of 13 kJ/mol (12%), and misses the marks that were set beforehand. Its changes between like molecules are 52% off, and 23 of the 27 clear ones have the right sign. The other methods' mean errors are PBE0-D3(BJ) 14% (a miss), r²SCAN-D4 17% (a miss), ωB97M(2) 27% (a miss), CCSD(T) 9.9% on 18. CCSD(T)'s leaves out 2 cases with a free Cu atom or opposed spins, withheld by a rule made after this check showed that such values can be far off.", "check_of_the_search": "Of 139 random reactions that were searched again, with 2.5 times the effort and other random starts, 0 of 263 species and 2 of 32 saddles came out over 4 kJ/mol lower. The largest fall in a barrier was 41 kJ/mol (13%). The reaction enthalpies moved by a mean of 0.1 kJ/mol (0.04%). That leaves out 1 whose repeat hadn't ended.", "products_less_reactants": {"enthalpy_at_298_K_kJ_per_mol": {"ωB97M-V": 151.0, "PBE0-D3(BJ)": 171.1, "r²SCAN-D4": 176.7, "ωB97M(2)": 161.9, "CCSD(T)": 150.4}, "agreement": "The 5 values agree on its sign. They span 26 kJ/mol, or 17% of ωB97M-V's.", "its_parts_kJ_per_mol": {"ωB97M-V electronic energy": 157.1, "spin–orbit shift": -0.2, "PBE0-D3(BJ) zero-point energy": -7.3, "heating to 298 K": 1.5}, "PBE0-D3(BJ)_entropy_at_298_K_J_per_mol_K": 143, "ωB97M-V_Gibbs_energy_at_1_bar_kJ_per_mol": {"298 K": 108, "500 K": 77, "700 K": 47}, "D3(BJ)_dispersion's_part_of_PBE0's_value_kJ_per_mol": 10.0}, "the_broken_bond_in_PBE0-D3(BJ)": {"ligand": "CO", "distances_Å": {"W–C": 2.042}, "bond_order": 0.84, "relaxed_force_constant_N_per_m": 231, "ligand's_intrinsic_charge_e": -0.06, "ligand's_Bader_charge_e": -0.29, "electronic_energy_to_part_the_unrelaxed_fragments_kJ_per_mol": 216, "their_relaxation_afterwards_kJ_per_mol": {"the rest": -37, "the ligand": -2}}, "ceilings_on_the_rate": {"method": "A rough ceiling, as no path was searched: the equilibrium constant, times the rate at which the two products would rejoin if every collision of hard spheres 5 Å across did so, and at most kT/h. A barrier to rejoining, a change of spin or the need to line up makes the real rate lower, perhaps by powers of ten. It's the forward rate alone, in the high-pressure limit, so a small molecule at a reactor's pressure can be far slower, and a surface far faster. The rates aren't checked against measurements, and an error of 10 kJ/mol changes one 8-fold at 300 °C. The methods share their entropies, whose error can be tenfold too, and isn't in the spread.", "200 °C": {"log10_of_the_rate_per_s": {"ωB97M-V": 0.9, "PBE0-D3(BJ)": -1.3, "r²SCAN-D4": -2.0, "ωB97M(2)": -0.3, "CCSD(T)": 0.9}, "spread_across_methods_in_powers_of_ten": 2.9, "in_ωB97M-V": {"set_by": "the products' parting", "ΔH_kJ_per_mol": 150, "log10_of_the_prefactor_of_exp(−ΔH/RT)_per_s": 17.4}}, "300 °C": {"log10_of_the_rate_per_s": {"ωB97M-V": 3.8, "PBE0-D3(BJ)": 2.0, "r²SCAN-D4": 1.5, "ωB97M(2)": 2.8, "CCSD(T)": 3.9}, "spread_across_methods_in_powers_of_ten": 2.4, "in_ωB97M-V": {"set_by": "the products' parting", "ΔH_kJ_per_mol": 149, "log10_of_the_prefactor_of_exp(−ΔH/RT)_per_s": 17.4}}, "400 °C": {"log10_of_the_rate_per_s": {"ωB97M-V": 5.9, "PBE0-D3(BJ)": 4.3, "r²SCAN-D4": 3.9, "ωB97M(2)": 5.0, "CCSD(T)": 5.9}, "spread_across_methods_in_powers_of_ten": 2.0, "in_ωB97M-V": {"set_by": "the products' parting", "ΔH_kJ_per_mol": 147, "log10_of_the_prefactor_of_exp(−ΔH/RT)_per_s": 17.3}}}, "species": [{"species": "W(CO)5(OH2)", "name": "aquapentacarbonyltungsten", "formula": "C5H2O6W", "spin": "singlet", "spins_tried": ["singlet", "triplet", "quintet"], "starts_relaxed": {"by the learned potential": 34, "by DFT, until clearly higher": 3}, "in_PBE0-D3(BJ)": {"bonds_to_the_centre": [{"ligand": "CO", "count": 4, "distances_Å": {"W–C": 2.041}, "bond_order": 0.85, "relaxed_force_constant_N_per_m": 232, "ligand's_intrinsic_charge_e": -0.06}, {"ligand": "CO", "count": 1, "distances_Å": {"W–C": 1.955}, "bond_order": 1.15, "relaxed_force_constant_N_per_m": 358, "ligand's_intrinsic_charge_e": -0.09}, {"ligand": "OH2", "count": 1, "distances_Å": {"W–O": 2.34}, "bond_order": 0.22, "relaxed_force_constant_N_per_m": 83, "ligand's_intrinsic_charge_e": 0.14}], "angles_degrees": {"C–W–C": [88, 89, 90, 177], "C–W–O": [91, 93, 179]}, "centre's_charge_e": {"intrinsic": 0.24, "Bader": 1.54}, "dipole_moment_D": 6.09, "highest_filled_level_eV": -6.35, "orbital_gap_eV": 3.9, "zero_point_energy_kJ_per_mol": 175.5, "entropy_at_298_K_J_per_mol_K": 510, "strongest_harmonic_infrared_bands_[cm⁻¹,km/mol]": [[389, 106], [428, 166], [2036, 1072], [2051, 4865], [3947, 120]], "atoms_Å": "W 0.000 0.000 0.000; C 0.209 1.926 -0.644; O 0.362 2.980 -1.053; C 1.077 -0.576 -1.526; O 1.712 -0.916 -2.422; C 1.720 0.163 1.071; O 2.717 0.232 1.625; C -1.666 -0.201 -1.163; O -2.558 -0.334 -1.861; C -0.142 -1.950 0.554; O -0.185 -3.062 0.819; O -1.315 0.717 1.797; H -1.797 0.019 2.245; H -0.838 1.199 2.476"}}, {"species": "W(CO)4(OH2)", "name": "aquatetracarbonyltungsten", "formula": "C4H2O5W", "spin": "singlet", "spins_tried": ["singlet", "triplet", "quintet"], "starts_relaxed": {"by the learned potential": 58, "by DFT, until clearly higher": 10}, "in_PBE0-D3(BJ)": {"bonds_to_the_centre": [{"ligand": "CO", "count": 2, "distances_Å": {"W–C": 2.022}, "bond_order": 0.92, "relaxed_force_constant_N_per_m": 251, "ligand's_intrinsic_charge_e": -0.12}, {"ligand": "CO", "count": 2, "distances_Å": {"W–C": 1.93}, "bond_order": 1.25, "relaxed_force_constant_N_per_m": 326, "ligand's_intrinsic_charge_e": -0.11}, {"ligand": "OH2", "count": 1, "distances_Å": {"W–O": 2.216}, "bond_order": 0.27, "relaxed_force_constant_N_per_m": 110, "ligand's_intrinsic_charge_e": 0.17}], "angles_degrees": {"C–W–C": [85, 87, 171], "C–W–O": [94, 135, 140]}, "centre's_charge_e": {"intrinsic": 0.28, "Bader": 1.45}, "dipole_moment_D": 8.9, "highest_filled_level_eV": -5.98, "orbital_gap_eV": 3.69, "zero_point_energy_kJ_per_mol": 154.8, "entropy_at_298_K_J_per_mol_K": 456, "strongest_harmonic_infrared_bands_[cm⁻¹,km/mol]": [[228, 158], [2002, 1373], [2025, 3273], [2139, 125], [3944, 172]], "atoms_Å": "W 0.000 0.000 0.000; C 0.257 1.577 -1.239; O 0.458 2.525 -1.850; C -0.115 -1.405 1.449; O -0.125 -2.124 2.341; C -0.486 1.282 1.359; O -0.818 2.041 2.161; C 1.806 0.310 0.592; O 2.902 0.468 0.917; O -0.938 -1.278 -1.547; H -1.194 -2.195 -1.428; H -1.047 -1.043 -2.470"}}, {"species": "CO", "name": "carbon monoxide", "formula": "CO", "smiles": "[C-]#[O+]", "spin": "singlet"}], "run_times": ["search over shapes, conformers and spins, with the learned potential OrbMol-v2, 3 runs (2 to 14 atoms): 11 to 137 s each on 4 vCPUs (AMD EPYC, Intel Xeon).", "PBE0-D3(BJ) relaxations and vibrations, in the DFT code, 2 runs (12 to 14 atoms): 1,902 to 2,493 s each on 8 vCPUs (AMD EPYC).", "single points in four functionals, with PBE0's charges and bond orders, in the DFT code, 2 runs (12 to 14 atoms): 249 to 251 s each on 8 vCPUs (AMD EPYC).", "PBE0-D3(BJ) relaxations and vibrations, in the DFT code (2 atoms): 6 s on 4 vCPUs (AMD EPYC).", "single points in four functionals, with PBE0's charges and bond orders, in the DFT code (2 atoms): 9 s on 4 vCPUs (AMD EPYC).", "PBE0 single points without and with spin–orbit coupling, in the DFT code, 2 runs (12 to 14 atoms): 13 to 26 s each on 8 vCPUs (AMD EPYC, Intel Xeon).", "CCSD(T) in a triple-zeta basis, and MP2 in a quadruple-zeta one, in the DFT code (14 atoms): 578 s on 32 vCPUs (AMD EPYC).", "CCSD(T) in a triple-zeta basis, and MP2 in a quadruple-zeta one, in the DFT code (12 atoms): 464 s on 16 vCPUs (AMD EPYC).", "PBE0 single points without and with spin–orbit coupling, in the DFT code (2 atoms): 3 s on 4 vCPUs (AMD EPYC).", "CCSD(T) in a triple-zeta basis, and MP2 in a quadruple-zeta one, in the DFT code (2 atoms): 3 s on 4 vCPUs (AMD EPYC).", "PBE0-D3(BJ) single points of the two unrelaxed fragments, in the DFT code (12 atoms): 31 s on 8 vCPUs (AMD EPYC)."]}